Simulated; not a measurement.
{"formula": "RbUBr5", "space_group": "C2/c", "property": "band gap", "method": {"name": "HSE06, without phonons or spin–orbit coupling", "program": "dft", "known_error": "We have no test on such magnets, and in our tests on four magnetic dioxides of actinides HSE06 missed the measured gap by 0.3 eV on average."}, "notes": ["Spin–orbit coupling, which is left out, splits a partly filled f shell, and may change this gap markedly.", "Coordinates of k are in the reciprocal axes of the conventional cell.", "The remaining notes are on the crystal's structure and ground state.", "The ground state's moments on uranium are the spins alone, without the orbital moments that spin–orbit coupling brings. The real moments on uranium, and their order, may be quite different, or they may vanish.", "r²SCAN+U can choose the wrong magnetic order, or give one to a crystal that really has none."], "caution": "The crystal's structure or ground state is in some doubt; see the notes after the results.", "structure": {"cell": {"a": 12.788, "b": 8.422, "c": 11.529, "beta": 113.74}, "sites": [["Rb", "4e", 0, 0.4792, 0.25], ["U", "4a", 0, 0, 0], ["Br", "4e", 0, 0.0573, 0.25], ["Br", "8f", 0.1016, 0.2941, 0.023], ["Br", "8f", 0.2071, 0.142, 0.6189]], "relaxed_in": "r²SCAN+U (U = 1 eV on uranium)", "starting_structure": "a calculated one from the Alexandria database"}, "values": {"band_gap_eV": 3.2, "gap_type": "indirect", "valence_top_at": "Γ", "conduction_bottom_at": "zone-boundary point k = (0.5, 0.5, 0)", "least_direct_gap_eV": 3.25, "least_direct_gap_at": "Γ", "band_gap_with_spin_orbit_eV": null, "sizes_of_the_largest_moments_within_atomic_spheres_μB": {"U": 1.94}}, "ground_state": {"method": "r²SCAN+U", "program": "dft", "energy_above_hull_meV_per_atom": 36, "band_gap_eV": 1.87, "band_gap_with_spin_orbit_eV": 1.71, "magnetic_order": "antiferromagnetic", "kind_of_order_is_decided_in_this_method": false}, "notes_on_the_results": {"notes": ["HSE06 with spin–orbit coupling isn't set up here for magnets. The change that the coupling makes in r²SCAN+U would leave a gap of 3.04 eV, but what it does to this partly filled shell there needn't hold in HSE06.", "The remaining notes are on the crystal's structure and ground state.", "The magnetic order is undecided, since the lowest states are too close to rank with confidence.", "The gap depends on the order: in r²SCAN+U and on the same k-points, another state, with a net moment of 2.0 μB per formula unit, has a gap that is 0.12 eV narrower."]}, "run_times": {"this_property": ["HSE06 single point with band energies (14 atoms, 15 k-points, bands at 5 k-points, spin-polarised): 38 min on 16 vCPUs (Intel Xeon).", "HSE06 single point with band energies (14 atoms, 15 k-points, bands at 7 k-points, spin-polarised): 25 min on 32 vCPUs (Intel Xeon).", "PBEsol+U single point, 2 runs (14 atoms, 9 k-points, spin-polarised): 23 s to 3.5 min each on 4 vCPUs (Intel Xeon).", "PBEsol+U search for the lowest filling of the orbitals (14 atoms, 9 k-points, spin-polarised, light settings): 4.2 min on 4 vCPUs (Intel Xeon).", "Together these used 24 vCPU-hours."]}}